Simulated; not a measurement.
{"formula": "Cu2CdSiSe3S", "space_group": "Cm", "property": "point defect", "of": {"defect": "V on Cu's site"}, "method": {"name": "r²SCAN supercell at one k-point, searched from several starting structures in PBEsol, corrected for its size, and set against HSE06's band edges", "program": "VASP 6.6.1, with our DFT code for the band edges and the permittivity, and pydefect 0.10.1 for the correction", "known_error": "Twenty-nine levels of Ti to Cu, nearly all in tetrahedral semiconductors, were 0.2 eV from measured ones on average, but both in gaps of over 3.5 eV were 0.8 too high; formation energies were 0.5 eV off for Schottky and Frenkel pairs, nearly all in halides, and a like calculation of neutral oxygen vacancies was 0.8 eV off."}, "notes": ["Charges from +4 to −2 were calculated, in a supercell of 48 atoms whose images lie 10.4 Å apart. There, at one mean-value k-point, away from Γ, VASP relaxed 42 defect structures with PBEsol, and then, with r²SCAN, the best at each charge that the defect held. A relaxation stops, often at its first step in the second functional, once it is predicted to gain under 4 meV more in the first or 8 meV in the second, and that gain is counted. One that runs out of steps may have up to 50 meV left. The size correction (after Kumagai and Oba) uses a static permittivity of 10.1 to 11.2 by axis.", "Where V has a partly filled d or f shell, its levels are less sure, since r²SCAN misplaces such a shell.", "The remaining notes are on the crystal's structure and ground state.", "r²SCAN puts Cu's and Ag's filled d levels too high, so such a compound's gap is typically 0.6 to 1.1 eV too narrow, and can close."], "caution": "Some of these results are doubtful; see the notes after them.", "values": {"host_band_gap_eV": 1.67, "stable_charges": [2, 1, 0], "transition_levels": [{"charges": "+2/+1", "above_valence_band_eV": 0.4, "below_conduction_band_eV": 1.27}, {"charges": "+1/0", "above_valence_band_eV": 1.64, "below_conduction_band_eV": 0.04}], "formation_energy_with_fermi_level_at_valence_band_top_eV": {"+2": 0.83, "+1": 1.23, "0": 2.86, "-1": 4.92}, "formation_energy_with_fermi_level_in_mid_gap_eV": 2.06, "growth_for_these_energies": {"favours_the_defect": "most", "chemical_potentials_from_elements_at_0_K_eV": {"V": -2.05, "Cu": -0.01}, "in_equilibrium_with": ["the phases into which the crystal would decompose, in its place", "solid CdSe from the Materials Project", "solid Cu₄Si from our own calculations", "solid Cd₄SiSe₆ from the Materials Project", "solid Cu₂CdSiSe₄ from the Materials Project", "solid Cu₃VSe₄ from the Materials Project"]}, "unpaired_electrons": {"+2": 2, "+1": 3, "0": 4}, "capture_of_a_carrier": {"charge_before": 2, "captures": "electron", "zero_phonon_line_eV": 1.27, "relaxation_energy_eV": 0.23, "mean_phonon_energy_meV": 28, "huang_rhys_factor": 8.0, "classical_barrier_to_nonradiative_capture_eV": 1.22, "emission_peak_if_radiative_eV": 1.05, "emission_width_at_300_K_eV": 0.27}}, "structure": {"cell": {"a": 7.996, "b": 8.022, "c": 6.658, "beta": 126.3}, "sites": [["Cu", "4b", 0, 0.2357, 0], ["Cd", "2a", 0.4883, 0, 0.4791], ["Si", "2a", 0.9994, 0, 0.4806], ["Se", "2a", 0.6423, 0, 0.2172], ["Se", "4b", 0.1274, 0.2235, 0.7484], ["S", "2a", 0.0897, 0, 0.2321]], "relaxed_in": "r²SCAN", "starting_structure": "a calculated one from the Open Quantum Materials Database"}, "ground_state": {"method": "r²SCAN", "program": "our DFT code", "energy_above_hull_meV_per_atom": 7, "magnetic_order": "none"}, "notes_on_the_results": {"notes": ["Aligned by the mean electrostatic potential, HSE06's valence-band top lies 0.62 eV below r²SCAN's, and its conduction-band bottom 0.14 eV above r²SCAN's, whose gap is 0.92 eV with the supercell's settings. Unless it is said below, a deep level stays put while those edges move, so its depth changes by that edge's shift.", "No negative state was found to be stable in the gap (though the crossing (0/−1) lies only 0.38 eV inside the conduction band).", "At a charge of +2, with two unpaired electrons and 85% of the atoms' spin on one V, it has 1 S at 2.36 Å and 3 Se at 2.46 to 2.48 Å, where Cu had 1 S at 2.27 Å and 3 Se at 2.43 Å. At a charge of +1, with three unpaired electrons and 93% of the atoms' spin on one V, it has 1 S at 2.40 Å and 3 Se at 2.54 Å, where Cu had 1 S at 2.27 Å and 3 Se at 2.43 Å. At a charge of 0, with four unpaired electrons and 88% of the atoms' spin on one V, it has 1 S at 2.38 Å and 3 Se at 2.54 to 2.59 Å, where Cu had 1 S at 2.27 Å and 3 Se at 2.43 Å.", "These energies put the crystal 7 meV per atom above its competing phases of other formulas, which is within the functional's error, so it is taken as level with them, which narrows the chemical potentials' range or fixes them.", "At a charge of +2 the defect can capture an electron from the conduction-band bottom, which frees 1.27 eV. The atoms then move, by 3.1 amu^½ Å in mass-weighted distance, and give 0.23 eV to phonons, so the emission peaks at 1.05 eV. Of that relaxation, 0.04 eV is the correction for the cell's size, mostly for the ions' polarisation beyond it. The motion and its forces are only those within the cell. By the forces that set off that motion, the phonons' mean energy is 28 meV, and so the Huang–Rhys factor is 8.0. That makes the band 0.19 eV wide at half its height in the cold, and 0.27 eV at 300 K. The two states' parabolas cross 1.2 eV up, which is the classical barrier to capture without light. Any error in HSE06's gap passes into these energies. Stiff modes rule the phonons' mean energy, so the Huang–Rhys factor is a lower bound. This isn't the light of a transition within V's own d or f shells, which wasn't calculated. In our tests in GaN, this method's emission peaks were 0.15 to 0.9 eV too low.", "With the Fermi level at the valence-band top, the formation energy is 3.50 eV at a charge of +4 and 7.47 eV at −2. By these runs those charges are never stable, and in a larger cell the defect may not keep them.", "The level (+2/+1) lies inside r²SCAN's own valence band, and would leave the gap if it moved with that edge to HSE06's. Only the nearest neighbours are listed, so longer bonds may be left out."]}, "run_times": {"this_property": ["Our DFT code, r²SCAN single point (8 atoms, 60 k-points): 9 s on 4 vCPUs (AMD EPYC).", "Our DFT code, HSE06 single point with band energies (8 atoms, 100 k-points, bands at 2 k-points): 2.0 min on 16 vCPUs (Intel Xeon).", "Our DFT code, r²SCAN single point with band energies (8 atoms, 5×5×5 k-mesh, bands at 4 k-points): 28 s on 4 vCPUs (Intel Xeon).", "Our DFT code, r²SCAN DFPT Γ-point phonons, permittivity and Born charges with their ground state (8 atoms, 128 k-points, 432-point k-mesh for the density and further k-points of its own for the field's response): 2.2 min on 16 vCPUs (AMD EPYC).", "pydefect, finite-size charge corrections, 45 runs: 1 to 4 s each on 4 vCPUs, summing to 96 s.", "Its runs, timed or not, include those on the perfect crystal, and any on an element, but not those behind its hull of competing phases."]}}